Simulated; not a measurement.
{"material": "amorphous CaO on GaN", "family": "amorphous insulators on GaN and silicon carbide", "design": {"channel": "GaN", "host": "Ca", "guest": null, "share": 0.5, "nitrogen": 0}, "what": "one periodic stack of amorphous CaO and GaN(0001), with two interfaces", "formula": "Ca59Ga120H18N120O68", "method": "Quenched from the melt with the learned potential PET-MAD, and partly relaxed in r²SCAN with the channel's inner planes held. The barriers use this stack's line-up, HSE06 edges for the channel, and dielectric-dependent PBE0 edges for the vibrating glass. The channel is two mirrored halves, whose backs are capped with hydrogen and face each other across a gap.", "check_against_measurements": {"summary": "Barriers for holes were compared with 18 photoemission values from three groups, mostly of simple oxides on GaN. A change of insulator within one group's values was 0.63 eV off, against 1.03 eV for predicting no change, but among the metal oxides alone it was hardly better than predicting no change. Barriers for electrons failed the same check (1.6 eV off, no better than no change), and oxynitrides, the interface's own dipole and the other properties are unchecked.", "properties": {"barrier for holes": {"bar": "missed, with an error in a change of 0.63 eV, where 0.5 was allowed and predicting no change gives 1.03", "least_change_taken_as_resolved": "0.65 eV"}}, "failed": {"barrier for electrons": "an error in a change of 1.63 eV, against a bar of 0.50 and 1.60 for predicting no change"}}, "known_limit": "Against 12 measured cases on GaN and SiC, ten of this method's conduction edges were within about 0.8 eV, as often high as low. MgO's was about 3 eV too low, and that of an oxide of Al and Ti 1.5 eV too high. So a change in the barrier for electrons between insulators was no better than predicting none.", "caveats": ["By our own rule, a cell is partly crystallised if its cations' strongest Bragg peak is over half a perfect crystal's. Glassy ones have 0.15 to 0.4 of it, and some lie between.", "The hybrid's gaps of these glasses can miss those of real films by about 2 eV either way. Silica's is 9.9 eV against a measured 8.9 (Afanas'ev and Stesmans, 2000), and MgO's barriers on GaN are 2.3 eV for holes and 0.1 for electrons, against a measured 1.2 and 2.8 (Supardan and colleagues, 2019)."], "caution": "Some of these results are doubtful; see the notes after them.", "quench_ps": 13.8, "partly_crystallised": false, "strongest_bragg_peak_of_the_cations": 0.35, "barriers_ev": {"electrons": 1.032, "holes": 0.581}, "r2scan_gap_at_one_k_point_ev": 1.373, "largest_force_left_ev_angstrom": 0.544, "structure_from_learned_potential": {"lattice_angstrom": [[9.567, 5.524, 0.0], [-9.567, 5.524, 0.0], [0.0, 0.0, 56.388]], "sites_fractional": [["Ga", 0.0083, 0.4954, 0.4984], ["Ga", 0.1594, 0.8319, 0.4997], ["Ga", 0.9978, 0.01, 0.4982], ["Ga", 0.1871, 0.3359, 0.4977], ["Ga", 0.337, 0.6802, 0.499], ["Ga", 0.3383, 0.1637, 0.4982], ["Ga", 0.5056, 0.5166, 0.5002], ["Ga", 0.6756, 0.8354, 0.4988], ["Ga", 0.5026, 0.9986, 0.4894], ["Ga", 0.6702, 0.3407, 0.4916], ["Ga", 0.8329, 0.6537, 0.4991], ["Ga", 0.8331, 0.1686, 0.4996], ["N", 0.1662, 0.6698, 0.4868], ["N", 0.3322, 0.9947, 0.4859], ["N", 0.175, 0.1641, 0.4856], ["N", 0.3412, 0.5143, 0.4867], ["N", 0.5086, 0.8348, 0.4854], ["N", 0.5012, 0.3408, 0.4876], ["N", 0.6744, 0.6688, 0.4865], ["N", 0.8307, 0.0047, 0.4859], ["N", 0.6676, 0.1707, 0.4854], ["N", 0.8435, 0.4966, 0.4847], ["N", 0.9943, 0.8338, 0.488], ["N", 0.0086, 0.3282, 0.4872], ["Ga", 0.1667, 0.6673, 0.4522], ["Ga", 0.3299, 0.9988, 0.4509], ["Ga", 0.1666, 0.166, 0.4515], ["Ga", 0.3344, 0.5021, 0.4521], ["Ga", 0.501, 0.8298, 0.4507], ["Ga", 0.4978, 0.3348, 0.4516], ["Ga", 0.6678, 0.6668, 0.4522], ["Ga", 0.8328, 0.0003, 0.4518], ["Ga", 0.6696, 0.1681, 0.45], ["Ga", 0.8371, 0.5024, 0.4505], ["Ga", 0.9987, 0.8335, 0.4527], ["Ga", 0.0014, 0.3325, 0.4524], ["N", 0.0, 0.5, 0.4402], ["N", 0.1667, 0.8333, 0.4402], ["N", 0.0, 0.0, 0.4402], ["N", 0.1667, 0.3333, 0.4402], ["N", 0.3333, 0.6667, 0.4402], ["N", 0.3333, 0.1667, 0.4402], ["N", 0.5, 0.5, 0.4402], ["N", 0.6667, 0.8333, 0.4402], ["N", 0.5, 0.0, 0.4402], ["N", 0.6667, 0.3333, 0.4402], ["N", 0.8333, 0.6667, 0.4402], ["N", 0.8333, 0.1667, 0.4402], ["Ga", 0.0, 0.5, 0.4055], ["Ga", 0.1667, 0.8333, 0.4055], ["Ga", 0.0, 0.0, 0.4055], ["Ga", 0.1667, 0.3333, 0.4055], ["Ga", 0.3333, 0.6667, 0.4055], ["Ga", 0.3333, 0.1667, 0.4055], ["Ga", 0.5, 0.5, 0.4055], ["Ga", 0.6667, 0.8333, 0.4055], ["Ga", 0.5, 0.0, 0.4055], ["Ga", 0.6667, 0.3333, 0.4055], ["Ga", 0.8333, 0.6667, 0.4055], ["Ga", 0.8333, 0.1667, 0.4055], ["N", 0.1667, 0.6667, 0.3941], ["N", 0.3333, 1.0, 0.3941], ["N", 0.1667, 0.1667, 0.3941], ["N", 0.3333, 0.5, 0.3941], ["N", 0.5, 0.8333, 0.3941], ["N", 0.5, 0.3333, 0.3941], ["N", 0.6667, 0.6667, 0.3941], ["N", 0.8333, 1.0, 0.3941], ["N", 0.6667, 0.1667, 0.3941], ["N", 0.8333, 0.5, 0.3941], ["N", 0.0, 0.8333, 0.3941], ["N", 1.0, 0.3333, 0.3941], ["Ga", 0.1667, 0.6667, 0.3594], ["Ga", 0.3333, 1.0, 0.3594], ["Ga", 0.1667, 0.1667, 0.3594], ["Ga", 0.3333, 0.5, 0.3594], ["Ga", 0.5, 0.8333, 0.3594], ["Ga", 0.5, 0.3333, 0.3594], ["Ga", 0.6667, 0.6667, 0.3594], ["Ga", 0.8333, 1.0, 0.3594], ["Ga", 0.6667, 0.1667, 0.3594], ["Ga", 0.8333, 0.5, 0.3594], ["Ga", 0.0, 0.8333, 0.3594], ["Ga", 1.0, 0.3333, 0.3594], ["N", 0.0, 0.5, 0.3481], ["N", 0.1667, 0.8333, 0.3481], ["N", 0.0, 0.0, 0.3481], ["N", 0.1667, 0.3333, 0.3481], ["N", 0.3333, 0.6667, 0.3481], ["N", 0.3333, 0.1667, 0.3481], ["N", 0.5, 0.5, 0.3481], ["N", 0.6667, 0.8333, 0.3481], ["N", 0.5, 0.0, 0.3481], ["N", 0.6667, 0.3333, 0.3481], ["N", 0.8333, 0.6667, 0.3481], ["N", 0.8333, 0.1667, 0.3481], ["Ga", 0.0, 0.5, 0.3133], ["Ga", 0.1667, 0.8333, 0.3133], ["Ga", 0.0, 0.0, 0.3133], ["Ga", 0.1667, 0.3333, 0.3133], ["Ga", 0.3333, 0.6667, 0.3133], ["Ga", 0.3333, 0.1667, 0.3133], ["Ga", 0.5, 0.5, 0.3133], ["Ga", 0.6667, 0.8333, 0.3133], ["Ga", 0.5, 0.0, 0.3133], ["Ga", 0.6667, 0.3333, 0.3133], ["Ga", 0.8333, 0.6667, 0.3133], ["Ga", 0.8333, 0.1667, 0.3133], ["N", 0.1667, 0.6667, 0.302], ["N", 0.3333, 1.0, 0.302], ["N", 0.1667, 0.1667, 0.302], ["N", 0.3333, 0.5, 0.302], ["N", 0.5, 0.8333, 0.302], ["N", 0.5, 0.3333, 0.302], ["N", 0.6667, 0.6667, 0.302], ["N", 0.8333, 1.0, 0.302], ["N", 0.6667, 0.1667, 0.302], ["N", 0.8333, 0.5, 0.302], ["N", 0.0, 0.8333, 0.302], ["N", 1.0, 0.3333, 0.302], ["H", 0.3333, 1.0, 0.2839], ["H", 0.1667, 0.1667, 0.2839], ["H", 0.3333, 0.5, 0.2839], ["H", 0.5, 0.8333, 0.2839], ["H", 0.6667, 0.6667, 0.2839], ["H", 0.6667, 0.1667, 0.2839], ["H", 0.8333, 0.5, 0.2839], ["H", 0.0, 0.8333, 0.2839], ["H", 1.0, 0.3333, 0.2839], ["Ga", 0.9992, 0.4947, 0.0044], ["Ga", 0.1636, 0.8294, 0.9948], ["Ga", 0.0098, 0.0034, 0.0054], ["Ga", 0.1678, 0.3282, 0.9984], ["Ga", 0.3396, 0.6616, 0.9985], ["Ga", 0.3746, 0.1967, 0.9943], ["Ga", 0.4946, 0.4892, 0.0007], ["Ga", 0.6696, 0.8504, 0.0001], ["Ga", 0.4972, 0.001, 0.0043], ["Ga", 0.6661, 0.3107, 0.9986], ["Ga", 0.8201, 0.6598, 0.9984], ["Ga", 0.8335, 0.1709, 0.9988], ["N", 0.1692, 0.6662, 0.0093], ["N", 0.3269, 0.0, 0.0086], ["N", 0.1822, 0.1682, 0.0097], ["N", 0.3301, 0.4948, 0.0116], ["N", 0.4948, 0.8315, 0.0122], ["N", 0.5196, 0.3403, 0.0136], ["N", 0.6594, 0.6717, 0.0102], ["N", 0.8451, 0.0095, 0.0118], ["N", 0.6675, 0.1557, 0.0138], ["N", 0.8301, 0.4944, 0.0097], ["N", 0.9964, 0.8266, 0.0095], ["N", 0.0034, 0.3311, 0.0121], ["Ga", 0.1691, 0.6685, 0.0453], ["Ga", 0.3306, 0.001, 0.0447], ["Ga", 0.1719, 0.1698, 0.0454], ["Ga", 0.3329, 0.4994, 0.0458], ["Ga", 0.4991, 0.8323, 0.0465], ["Ga", 0.5014, 0.333, 0.0465], ["Ga", 0.6647, 0.6667, 0.0453], ["Ga", 0.8337, 0.0017, 0.0465], ["Ga", 0.6675, 0.1668, 0.0473], ["Ga", 0.8304, 0.4982, 0.0456], ["Ga", 0.9997, 0.8305, 0.0456], ["Ga", 0.0007, 0.3317, 0.0464], ["N", 0.0, 0.5, 0.0574], ["N", 0.1667, 0.8333, 0.0574], ["N", 0.0, 0.0, 0.0574], ["N", 0.1667, 0.3333, 0.0574], ["N", 0.3333, 0.6667, 0.0574], ["N", 0.3333, 0.1667, 0.0574], ["N", 0.5, 0.5, 0.0574], ["N", 0.6667, 0.8333, 0.0574], ["N", 0.5, 0.0, 0.0574], ["N", 0.6667, 0.3333, 0.0574], ["N", 0.8333, 0.6667, 0.0574], ["N", 0.8333, 0.1667, 0.0574], ["Ga", 0.0, 0.5, 0.0921], ["Ga", 0.1667, 0.8333, 0.0921], ["Ga", 0.0, 0.0, 0.0921], ["Ga", 0.1667, 0.3333, 0.0921], ["Ga", 0.3333, 0.6667, 0.0921], ["Ga", 0.3333, 0.1667, 0.0921], ["Ga", 0.5, 0.5, 0.0921], ["Ga", 0.6667, 0.8333, 0.0921], ["Ga", 0.5, 0.0, 0.0921], ["Ga", 0.6667, 0.3333, 0.0921], ["Ga", 0.8333, 0.6667, 0.0921], ["Ga", 0.8333, 0.1667, 0.0921], ["N", 0.1667, 0.6667, 0.1035], ["N", 0.3333, 1.0, 0.1035], ["N", 0.1667, 0.1667, 0.1035], ["N", 0.3333, 0.5, 0.1035], ["N", 0.5, 0.8333, 0.1035], ["N", 0.5, 0.3333, 0.1035], ["N", 0.6667, 0.6667, 0.1035], ["N", 0.8333, 1.0, 0.1035], ["N", 0.6667, 0.1667, 0.1035], ["N", 0.8333, 0.5, 0.1035], ["N", 0.0, 0.8333, 0.1035], ["N", 1.0, 0.3333, 0.1035], ["Ga", 0.1667, 0.6667, 0.1382], ["Ga", 0.3333, 1.0, 0.1382], ["Ga", 0.1667, 0.1667, 0.1382], ["Ga", 0.3333, 0.5, 0.1382], ["Ga", 0.5, 0.8333, 0.1382], ["Ga", 0.5, 0.3333, 0.1382], ["Ga", 0.6667, 0.6667, 0.1382], ["Ga", 0.8333, 1.0, 0.1382], ["Ga", 0.6667, 0.1667, 0.1382], ["Ga", 0.8333, 0.5, 0.1382], ["Ga", 0.0, 0.8333, 0.1382], ["Ga", 1.0, 0.3333, 0.1382], ["N", 0.0, 0.5, 0.1495], ["N", 0.1667, 0.8333, 0.1495], ["N", 0.0, 0.0, 0.1495], ["N", 0.1667, 0.3333, 0.1495], ["N", 0.3333, 0.6667, 0.1495], ["N", 0.3333, 0.1667, 0.1495], ["N", 0.5, 0.5, 0.1495], ["N", 0.6667, 0.8333, 0.1495], ["N", 0.5, 0.0, 0.1495], ["N", 0.6667, 0.3333, 0.1495], ["N", 0.8333, 0.6667, 0.1495], ["N", 0.8333, 0.1667, 0.1495], ["Ga", 0.0, 0.5, 0.1842], ["Ga", 0.1667, 0.8333, 0.1842], ["Ga", 0.0, 0.0, 0.1842], ["Ga", 0.1667, 0.3333, 0.1842], ["Ga", 0.3333, 0.6667, 0.1842], ["Ga", 0.3333, 0.1667, 0.1842], ["Ga", 0.5, 0.5, 0.1842], ["Ga", 0.6667, 0.8333, 0.1842], ["Ga", 0.5, 0.0, 0.1842], ["Ga", 0.6667, 0.3333, 0.1842], ["Ga", 0.8333, 0.6667, 0.1842], ["Ga", 0.8333, 0.1667, 0.1842], ["N", 0.1667, 0.6667, 0.1956], ["N", 0.3333, 1.0, 0.1956], ["N", 0.1667, 0.1667, 0.1956], ["N", 0.3333, 0.5, 0.1956], ["N", 0.5, 0.8333, 0.1956], ["N", 0.5, 0.3333, 0.1956], ["N", 0.6667, 0.6667, 0.1956], ["N", 0.8333, 1.0, 0.1956], ["N", 0.6667, 0.1667, 0.1956], ["N", 0.8333, 0.5, 0.1956], ["N", 0.0, 0.8333, 0.1956], ["N", 1.0, 0.3333, 0.1956], ["H", 0.3333, 1.0, 0.2137], ["H", 0.1667, 0.1667, 0.2137], ["H", 0.3333, 0.5, 0.2137], ["H", 0.5, 0.8333, 0.2137], ["H", 0.6667, 0.6667, 0.2137], ["H", 0.6667, 0.1667, 0.2137], ["H", 0.8333, 0.5, 0.2137], ["H", 0.0, 0.8333, 0.2137], ["H", 1.0, 0.3333, 0.2137], ["Ca", 0.0829, 0.6543, 0.6452], ["O", 0.9055, 0.0336, 0.6257], ["Ca", 0.6873, 0.6214, 0.9008], ["Ca", 0.0185, 0.3878, 0.8248], ["Ca", 0.8145, 0.396, 0.5517], ["O", 0.4962, 0.0288, 0.6208], ["O", 0.7446, 0.6689, 0.6953], ["O", 0.9297, 0.2923, 0.7497], ["O", 0.799, 0.0081, 0.863], ["O", 0.3771, 0.657, 0.9668], ["Ca", 0.3699, 0.1588, 0.7296], ["O", 0.8945, 0.7361, 0.6196], ["Ca", 0.8255, 0.3744, 0.6633], ["O", 0.9311, 0.7889, 0.7871], ["Ca", 0.4888, 0.8983, 0.7719], ["Ca", 0.244, 0.2729, 0.6575], ["Ca", 0.4854, 0.7059, 0.5543], ["Ca", 0.152, 0.6615, 0.5519], ["O", 0.4417, 0.8505, 0.6917], ["Ca", 0.3158, 0.454, 0.9466], ["O", 0.2263, 0.5711, 0.7253], ["O", 0.5937, 0.6084, 0.5854], ["O", 0.8492, 0.1995, 0.9127], ["O", 0.5228, 0.534, 0.9273], ["Ca", 0.7672, 0.4903, 0.6081], ["Ca", 0.2834, 0.7389, 0.9403], ["O", 0.4351, 0.1724, 0.6876], ["Ca", 0.9782, 0.3188, 0.9451], ["O", 0.0398, 0.5408, 0.6805], ["Ca", 0.7715, 0.679, 0.6558], ["Ca", 0.7456, 0.8095, 0.771], ["O", 0.6385, 0.7864, 0.6475], ["Ca", 0.4205, 0.337, 0.5472], ["Ca", 0.8401, 0.0494, 0.6629], ["O", 0.8137, 0.2656, 0.9728], ["O", 0.9476, 0.5896, 0.7381], ["Ca", 0.0166, 0.0593, 0.7142], ["O", 0.5708, 0.8094, 0.7439], ["Ca", 0.8216, 0.01, 0.8225], ["O", 0.0661, 0.0866, 0.6742], ["Ca", 0.8035, 0.0141, 0.5541], ["O", 0.2779, 0.1099, 0.6366], ["O", 0.9574, 0.5681, 0.5785], ["O", 0.991, 0.0666, 0.5286], ["Ca", 0.4245, 0.5838, 0.6433], ["O", 0.1311, 0.5195, 0.9266], ["O", 0.7558, 0.352, 0.7036], ["Ca", 0.9847, 0.4173, 0.7155], ["O", 0.7859, 0.0293, 0.7036], ["O", 0.1623, 0.9176, 0.7174], ["O", 0.7739, 0.6351, 0.9671], ["Ca", 0.271, 0.6209, 0.6855], ["O", 0.5284, 0.193, 0.9742], ["Ca", 0.7146, 0.962, 0.901], ["O", 0.9248, 0.4533, 0.6279], ["O", 0.0713, 0.5552, 0.8005], ["Ca", 0.1395, 0.0357, 0.5494], ["O", 0.6813, 0.8335, 0.5311], ["Ca", 0.0634, 0.4576, 0.5999], ["Ca", 0.7368, 0.6844, 0.5513], ["Ca", 0.752, 0.0603, 0.7425], ["Ca", 0.7056, 0.1363, 0.6007], ["O", 0.5243, 0.8881, 0.9266], ["Ca", 0.7255, 0.3951, 0.7409], ["O", 0.6816, 0.9403, 0.9721], ["Ca", 0.3463, 0.4436, 0.7254], ["Ca", 0.9578, 0.204, 0.8775], ["Ca", 0.3853, 0.1227, 0.5986], ["O", 0.6884, 0.1374, 0.6606], ["O", 0.9465, 0.2466, 0.5804], ["O", 0.5243, 0.547, 0.5323], ["O", 0.1431, 0.8053, 0.9625], ["Ca", 0.587, 0.4257, 0.6923], ["O", 0.5245, 0.3902, 0.7311], ["Ca", 0.3859, 0.9626, 0.5442], ["Ca", 0.3336, 0.8292, 0.7278], ["Ca", 0.5101, 0.1928, 0.6486], ["O", 0.9111, 0.9777, 0.7494], ["O", 0.6113, 0.9148, 0.5815], ["O", 0.2418, 0.3866, 0.6238], ["Ca", 0.9308, 0.7428, 0.9398], ["O", 0.001, 0.1989, 0.8088], ["Ca", 0.9502, 0.4588, 0.9002], ["Ca", 0.0405, 0.188, 0.7684], ["O", 0.3129, 0.7064, 0.6405], ["Ca", 0.6368, 0.0807, 0.9498], ["O", 0.2342, 0.8048, 0.7672], ["O", 0.0309, 0.7947, 0.6654], ["Ca", 0.6205, 0.437, 0.9484], ["O", 0.9874, 0.3973, 0.8641], ["O", 0.3575, 0.7539, 0.5294], ["O", 0.8166, 0.5447, 0.9171], ["Ca", 0.0973, 0.758, 0.8012], ["O", 0.3707, 0.1421, 0.5297], ["O", 0.6562, 0.4353, 0.6507], ["Ca", 0.3902, 0.8206, 0.6007], ["O", 0.6339, 0.2825, 0.5847], ["O", 0.2802, 0.6015, 0.5795], ["Ca", 0.0963, 0.5518, 0.7615], ["Ca", 0.0411, 0.2953, 0.543], ["O", 0.0219, 0.4786, 0.5304], ["O", 0.2691, 0.9074, 0.5797], ["Ca", 0.9565, 0.682, 0.7006], ["Ca", 0.6057, 0.7579, 0.9458], ["O", 0.7873, 0.8195, 0.9189], ["Ca", 0.3611, 0.4551, 0.5908], ["O", 0.4235, 0.3758, 0.9733], ["O", 0.8016, 0.1888, 0.531], ["O", 0.1569, 0.8507, 0.5321], ["Ca", 0.0424, 0.9515, 0.6392], ["O", 0.1995, 0.2265, 0.7361], ["Ca", 0.5139, 0.9038, 0.6525], ["O", 0.6743, 0.9334, 0.7921], ["O", 0.1275, 0.3016, 0.9672], ["O", 0.2408, 0.3361, 0.5285], ["Ca", 0.747, 0.8294, 0.6057], ["Ca", 0.6073, 0.1079, 0.6992], ["Ca", 0.037, 0.8235, 0.7519], ["Ca", 0.6312, 0.7949, 0.7058], ["O", 0.9333, 0.9178, 0.5747], ["O", 0.2701, 0.2234, 0.5779], ["O", 0.5286, 0.0649, 0.74], ["Ca", 0.2201, 0.9886, 0.6802], ["Ca", 0.0651, 0.162, 0.5995], ["O", 0.8006, 0.568, 0.5286], ["Ca", 0.0258, 0.7891, 0.5872], ["O", 0.3724, 0.4816, 0.681]]}, "structure_after_r2scan": {"lattice_angstrom": [[9.567, 5.524, 0.0], [-9.567, 5.524, 0.0], [0.0, 0.0, 56.388]], "sites_fractional": [["Ga", 0.0047, 0.4966, 0.4987], ["Ga", 0.1577, 0.8328, 0.4993], ["Ga", 0.9952, 0.0125, 0.4986], ["Ga", 0.1825, 0.3364, 0.498], ["Ga", 0.3338, 0.6808, 0.4995], ["Ga", 0.3369, 0.1653, 0.4983], ["Ga", 0.4988, 0.5108, 0.4994], ["Ga", 0.673, 0.8346, 0.4995], ["Ga", 0.5042, 0.0046, 0.4904], ["Ga", 0.6727, 0.3572, 0.4984], ["Ga", 0.8306, 0.6573, 0.4941], ["Ga", 0.8276, 0.1693, 0.4995], ["N", 0.1644, 0.6704, 0.4869], ["N", 0.3308, 0.9957, 0.4861], ["N", 0.1717, 0.1648, 0.4859], ["N", 0.3365, 0.5143, 0.4866], ["N", 0.5072, 0.8374, 0.4863], ["N", 0.4982, 0.3402, 0.4872], ["N", 0.6689, 0.668, 0.4861], ["N", 0.8271, 0.0043, 0.4862], ["N", 0.6662, 0.1805, 0.4867], ["N", 0.8447, 0.5015, 0.4842], ["N", 0.9933, 0.8372, 0.4875], ["N", 0.0049, 0.3291, 0.4875], ["Ga", 0.1661, 0.6667, 0.4524], ["Ga", 0.3305, 0.9993, 0.4512], ["Ga", 0.1671, 0.1666, 0.4518], ["Ga", 0.3337, 0.502, 0.4523], ["Ga", 0.5008, 0.8307, 0.4514], ["Ga", 0.4994, 0.3346, 0.4524], ["Ga", 0.6659, 0.6666, 0.4516], ["Ga", 0.8323, 0.0004, 0.4521], ["Ga", 0.6698, 0.1713, 0.4514], ["Ga", 0.8355, 0.4997, 0.4505], ["Ga", 0.9995, 0.8348, 0.4521], ["Ga", 0.0011, 0.3325, 0.4526], ["N", 0.0, 0.5, 0.4402], ["N", 0.1667, 0.8333, 0.4402], ["N", 0.0, 0.0, 0.4402], ["N", 0.1667, 0.3333, 0.4402], ["N", 0.3333, 0.6667, 0.4402], ["N", 0.3333, 0.1667, 0.4402], ["N", 0.5, 0.5, 0.4402], ["N", 0.6667, 0.8333, 0.4402], ["N", 0.5, 0.0, 0.4402], ["N", 0.6667, 0.3333, 0.4402], ["N", 0.8333, 0.6667, 0.4402], ["N", 0.8333, 0.1667, 0.4402], ["Ga", 0.0, 0.5, 0.4055], ["Ga", 0.1667, 0.8333, 0.4055], ["Ga", 0.0, 0.0, 0.4055], ["Ga", 0.1667, 0.3333, 0.4055], ["Ga", 0.3333, 0.6667, 0.4055], ["Ga", 0.3333, 0.1667, 0.4055], ["Ga", 0.5, 0.5, 0.4055], ["Ga", 0.6667, 0.8333, 0.4055], ["Ga", 0.5, 0.0, 0.4055], ["Ga", 0.6667, 0.3333, 0.4055], ["Ga", 0.8333, 0.6667, 0.4055], ["Ga", 0.8333, 0.1667, 0.4055], ["N", 0.1667, 0.6667, 0.3941], ["N", 0.3333, 1.0, 0.3941], ["N", 0.1667, 0.1667, 0.3941], ["N", 0.3333, 0.5, 0.3941], ["N", 0.5, 0.8333, 0.3941], ["N", 0.5, 0.3333, 0.3941], ["N", 0.6667, 0.6667, 0.3941], ["N", 0.8333, 1.0, 0.3941], ["N", 0.6667, 0.1667, 0.3941], ["N", 0.8333, 0.5, 0.3941], ["N", 0.0, 0.8333, 0.3941], ["N", 1.0, 0.3333, 0.3941], ["Ga", 0.1667, 0.6667, 0.3594], ["Ga", 0.3333, 1.0, 0.3594], ["Ga", 0.1667, 0.1667, 0.3594], ["Ga", 0.3333, 0.5, 0.3594], ["Ga", 0.5, 0.8333, 0.3594], ["Ga", 0.5, 0.3333, 0.3594], ["Ga", 0.6667, 0.6667, 0.3594], ["Ga", 0.8333, 1.0, 0.3594], ["Ga", 0.6667, 0.1667, 0.3594], ["Ga", 0.8333, 0.5, 0.3594], ["Ga", 0.0, 0.8333, 0.3594], ["Ga", 1.0, 0.3333, 0.3594], ["N", 0.0, 0.5, 0.3481], ["N", 0.1667, 0.8333, 0.3481], ["N", 0.0, 0.0, 0.3481], ["N", 0.1667, 0.3333, 0.3481], ["N", 0.3333, 0.6667, 0.3481], ["N", 0.3333, 0.1667, 0.3481], ["N", 0.5, 0.5, 0.3481], ["N", 0.6667, 0.8333, 0.3481], ["N", 0.5, 0.0, 0.3481], ["N", 0.6667, 0.3333, 0.3481], ["N", 0.8333, 0.6667, 0.3481], ["N", 0.8333, 0.1667, 0.3481], ["Ga", 0.0, 0.5, 0.3133], ["Ga", 0.1667, 0.8333, 0.3133], ["Ga", 0.0, 0.0, 0.3133], ["Ga", 0.1667, 0.3333, 0.3133], ["Ga", 0.3333, 0.6667, 0.3133], ["Ga", 0.3333, 0.1667, 0.3133], ["Ga", 0.5, 0.5, 0.3133], ["Ga", 0.6667, 0.8333, 0.3133], ["Ga", 0.5, 0.0, 0.3133], ["Ga", 0.6667, 0.3333, 0.3133], ["Ga", 0.8333, 0.6667, 0.3133], ["Ga", 0.8333, 0.1667, 0.3133], ["N", 0.1667, 0.6667, 0.302], ["N", 0.3333, 1.0, 0.302], ["N", 0.1667, 0.1667, 0.302], ["N", 0.3333, 0.5, 0.302], ["N", 0.5, 0.8333, 0.302], ["N", 0.5, 0.3333, 0.302], ["N", 0.6667, 0.6667, 0.302], ["N", 0.8333, 1.0, 0.302], ["N", 0.6667, 0.1667, 0.302], ["N", 0.8333, 0.5, 0.302], ["N", 0.0, 0.8333, 0.302], ["N", 1.0, 0.3333, 0.302], ["H", 0.3333, 1.0, 0.2839], ["H", 0.1667, 0.1667, 0.2839], ["H", 0.3333, 0.5, 0.2839], ["H", 0.5, 0.8333, 0.2839], ["H", 0.6667, 0.6667, 0.2839], ["H", 0.6667, 0.1667, 0.2839], ["H", 0.8333, 0.5, 0.2839], ["H", 0.0, 0.8333, 0.2839], ["H", 1.0, 0.3333, 0.2839], ["Ga", 0.9834, 0.4842, 0.0019], ["Ga", 0.1613, 0.8275, 0.9962], ["Ga", 0.0098, 0.0028, 0.0063], ["Ga", 0.1684, 0.3327, 0.9976], ["Ga", 0.3395, 0.666, 0.9983], ["Ga", 0.3606, 0.167, 0.9993], ["Ga", 0.499, 0.4961, 0.9993], ["Ga", 0.6709, 0.8569, 0.0016], ["Ga", 0.4997, 0.0104, 0.0012], ["Ga", 0.6713, 0.3188, 0.9983], ["Ga", 0.8239, 0.6717, 0.9988], ["Ga", 0.8224, 0.1589, 0.9988], ["N", 0.1613, 0.6579, 0.0084], ["N", 0.3227, 0.9884, 0.0116], ["N", 0.1823, 0.1697, 0.0091], ["N", 0.3321, 0.4976, 0.0109], ["N", 0.4958, 0.8386, 0.0115], ["N", 0.5116, 0.3364, 0.0118], ["N", 0.6601, 0.6762, 0.0105], ["N", 0.8464, 0.0068, 0.0131], ["N", 0.6686, 0.1622, 0.0139], ["N", 0.827, 0.5037, 0.0105], ["N", 0.9989, 0.8295, 0.0108], ["N", 0.9974, 0.3245, 0.0108], ["Ga", 0.1669, 0.6662, 0.0447], ["Ga", 0.3314, 0.9981, 0.0459], ["Ga", 0.1718, 0.1703, 0.0458], ["Ga", 0.3335, 0.5001, 0.0453], ["Ga", 0.4986, 0.8339, 0.046], ["Ga", 0.5022, 0.3342, 0.0459], ["Ga", 0.6651, 0.6675, 0.0454], ["Ga", 0.8336, 0.0013, 0.0473], ["Ga", 0.6671, 0.1668, 0.0471], ["Ga", 0.831, 0.5001, 0.0456], ["Ga", 0.0001, 0.8304, 0.0461], ["Ga", 0.9996, 0.3312, 0.0457], ["N", 0.0, 0.5, 0.0574], ["N", 0.1667, 0.8333, 0.0574], ["N", 0.0, 0.0, 0.0574], ["N", 0.1667, 0.3333, 0.0574], ["N", 0.3333, 0.6667, 0.0574], ["N", 0.3333, 0.1667, 0.0574], ["N", 0.5, 0.5, 0.0574], ["N", 0.6667, 0.8333, 0.0574], ["N", 0.5, 0.0, 0.0574], ["N", 0.6667, 0.3333, 0.0574], ["N", 0.8333, 0.6667, 0.0574], ["N", 0.8333, 0.1667, 0.0574], ["Ga", 0.0, 0.5, 0.0921], ["Ga", 0.1667, 0.8333, 0.0921], ["Ga", 0.0, 0.0, 0.0921], ["Ga", 0.1667, 0.3333, 0.0921], ["Ga", 0.3333, 0.6667, 0.0921], ["Ga", 0.3333, 0.1667, 0.0921], ["Ga", 0.5, 0.5, 0.0921], ["Ga", 0.6667, 0.8333, 0.0921], ["Ga", 0.5, 0.0, 0.0921], ["Ga", 0.6667, 0.3333, 0.0921], ["Ga", 0.8333, 0.6667, 0.0921], ["Ga", 0.8333, 0.1667, 0.0921], ["N", 0.1667, 0.6667, 0.1035], ["N", 0.3333, 1.0, 0.1035], ["N", 0.1667, 0.1667, 0.1035], ["N", 0.3333, 0.5, 0.1035], ["N", 0.5, 0.8333, 0.1035], ["N", 0.5, 0.3333, 0.1035], ["N", 0.6667, 0.6667, 0.1035], ["N", 0.8333, 1.0, 0.1035], ["N", 0.6667, 0.1667, 0.1035], ["N", 0.8333, 0.5, 0.1035], ["N", 0.0, 0.8333, 0.1035], ["N", 1.0, 0.3333, 0.1035], ["Ga", 0.1667, 0.6667, 0.1382], ["Ga", 0.3333, 1.0, 0.1382], ["Ga", 0.1667, 0.1667, 0.1382], ["Ga", 0.3333, 0.5, 0.1382], ["Ga", 0.5, 0.8333, 0.1382], ["Ga", 0.5, 0.3333, 0.1382], ["Ga", 0.6667, 0.6667, 0.1382], ["Ga", 0.8333, 1.0, 0.1382], ["Ga", 0.6667, 0.1667, 0.1382], ["Ga", 0.8333, 0.5, 0.1382], ["Ga", 0.0, 0.8333, 0.1382], ["Ga", 1.0, 0.3333, 0.1382], ["N", 0.0, 0.5, 0.1495], ["N", 0.1667, 0.8333, 0.1495], ["N", 0.0, 0.0, 0.1495], ["N", 0.1667, 0.3333, 0.1495], ["N", 0.3333, 0.6667, 0.1495], ["N", 0.3333, 0.1667, 0.1495], ["N", 0.5, 0.5, 0.1495], ["N", 0.6667, 0.8333, 0.1495], ["N", 0.5, 0.0, 0.1495], ["N", 0.6667, 0.3333, 0.1495], ["N", 0.8333, 0.6667, 0.1495], ["N", 0.8333, 0.1667, 0.1495], ["Ga", 0.0, 0.5, 0.1842], ["Ga", 0.1667, 0.8333, 0.1842], ["Ga", 0.0, 0.0, 0.1842], ["Ga", 0.1667, 0.3333, 0.1842], ["Ga", 0.3333, 0.6667, 0.1842], ["Ga", 0.3333, 0.1667, 0.1842], ["Ga", 0.5, 0.5, 0.1842], ["Ga", 0.6667, 0.8333, 0.1842], ["Ga", 0.5, 0.0, 0.1842], ["Ga", 0.6667, 0.3333, 0.1842], ["Ga", 0.8333, 0.6667, 0.1842], ["Ga", 0.8333, 0.1667, 0.1842], ["N", 0.1667, 0.6667, 0.1956], ["N", 0.3333, 1.0, 0.1956], ["N", 0.1667, 0.1667, 0.1956], ["N", 0.3333, 0.5, 0.1956], ["N", 0.5, 0.8333, 0.1956], ["N", 0.5, 0.3333, 0.1956], ["N", 0.6667, 0.6667, 0.1956], ["N", 0.8333, 1.0, 0.1956], ["N", 0.6667, 0.1667, 0.1956], ["N", 0.8333, 0.5, 0.1956], ["N", 0.0, 0.8333, 0.1956], ["N", 1.0, 0.3333, 0.1956], ["H", 0.3333, 1.0, 0.2137], ["H", 0.1667, 0.1667, 0.2137], ["H", 0.3333, 0.5, 0.2137], ["H", 0.5, 0.8333, 0.2137], ["H", 0.6667, 0.6667, 0.2137], ["H", 0.6667, 0.1667, 0.2137], ["H", 0.8333, 0.5, 0.2137], ["H", 0.0, 0.8333, 0.2137], ["H", 1.0, 0.3333, 0.2137], ["Ca", 0.0359, 0.6638, 0.6467], ["O", 0.8585, 0.0438, 0.6265], ["Ca", 0.7215, 0.6992, 0.8989], ["Ca", 0.0061, 0.4235, 0.827], ["Ca", 0.7936, 0.3668, 0.5544], ["O", 0.4652, 0.0253, 0.6219], ["O", 0.6884, 0.6738, 0.6952], ["O", 0.8967, 0.3123, 0.7518], ["O", 0.7957, 0.0522, 0.8657], ["O", 0.3887, 0.686, 0.9667], ["Ca", 0.3223, 0.1597, 0.7313], ["O", 0.8566, 0.737, 0.6207], ["Ca", 0.7807, 0.3829, 0.6637], ["O", 0.8973, 0.8147, 0.7892], ["Ca", 0.4622, 0.9486, 0.7755], ["Ca", 0.2068, 0.2728, 0.6576], ["Ca", 0.4792, 0.7035, 0.5543], ["Ca", 0.1288, 0.6605, 0.5531], ["O", 0.4132, 0.8456, 0.6946], ["Ca", 0.34, 0.4912, 0.9454], ["O", 0.1835, 0.5755, 0.7271], ["O", 0.5755, 0.5976, 0.5825], ["O", 0.8423, 0.2372, 0.9164], ["O", 0.5495, 0.5992, 0.9237], ["Ca", 0.7339, 0.4924, 0.6058], ["Ca", 0.2922, 0.7709, 0.9417], ["O", 0.3869, 0.1678, 0.6891], ["Ca", 0.9893, 0.3577, 0.9468], ["O", 0.9931, 0.5491, 0.6818], ["Ca", 0.7179, 0.6757, 0.6553], ["Ca", 0.71, 0.8371, 0.7751], ["O", 0.5804, 0.7684, 0.6419], ["Ca", 0.4105, 0.3367, 0.5478], ["Ca", 0.815, 0.08, 0.6647], ["O", 0.8166, 0.3238, 0.9746], ["O", 0.8994, 0.5971, 0.7399], ["Ca", 0.9757, 0.0668, 0.7163], ["O", 0.5245, 0.839, 0.7474], ["Ca", 0.7986, 0.049, 0.8249], ["O", 0.026, 0.0983, 0.6752], ["Ca", 0.7939, 0.0047, 0.5541], ["O", 0.2318, 0.1046, 0.6368], ["O", 0.9038, 0.5842, 0.5743], ["O", 0.9843, 0.0608, 0.5292], ["Ca", 0.3689, 0.5792, 0.6445], ["O", 0.1388, 0.5525, 0.9276], ["O", 0.7094, 0.3607, 0.7042], ["Ca", 0.9372, 0.4326, 0.7169], ["O", 0.7487, 0.0444, 0.705], ["O", 0.0879, 0.9304, 0.7182], ["O", 0.8034, 0.694, 0.9672], ["Ca", 0.2242, 0.6237, 0.6864], ["O", 0.501, 0.149, 0.9772], ["Ca", 0.7134, 0.0058, 0.9027], ["O", 0.8916, 0.4616, 0.6281], ["O", 0.0299, 0.5782, 0.8024], ["Ca", 0.1325, 0.0364, 0.5507], ["O", 0.6831, 0.8201, 0.5317], ["Ca", 0.0505, 0.4534, 0.6049], ["Ca", 0.7186, 0.638, 0.5494], ["Ca", 0.7204, 0.0869, 0.744], ["Ca", 0.682, 0.1297, 0.6027], ["O", 0.5303, 0.9267, 0.9291], ["Ca", 0.6659, 0.3853, 0.7418], ["O", 0.7033, 0.9966, 0.9757], ["Ca", 0.2936, 0.4397, 0.7252], ["Ca", 0.9564, 0.2457, 0.8805], ["Ca", 0.3597, 0.1198, 0.599], ["O", 0.6463, 0.1433, 0.6624], ["O", 0.9287, 0.2609, 0.5809], ["O", 0.5083, 0.5428, 0.5312], ["O", 0.1531, 0.8335, 0.9637], ["Ca", 0.5368, 0.4285, 0.693], ["O", 0.472, 0.3914, 0.7315], ["Ca", 0.3715, 0.9579, 0.5448], ["Ca", 0.316, 0.8098, 0.7322], ["Ca", 0.4653, 0.187, 0.6499], ["O", 0.8637, 0.9961, 0.7517], ["O", 0.588, 0.9112, 0.5811], ["O", 0.2017, 0.3866, 0.6237], ["Ca", 0.9594, 0.8104, 0.9406], ["O", 0.9792, 0.2319, 0.8107], ["Ca", 0.9668, 0.5154, 0.9015], ["Ca", 0.0064, 0.2043, 0.7701], ["O", 0.2641, 0.7069, 0.6434], ["Ca", 0.6452, 0.1232, 0.9497], ["O", 0.2043, 0.8309, 0.7687], ["O", 0.9773, 0.7997, 0.667], ["Ca", 0.6616, 0.5129, 0.9446], ["O", 0.9888, 0.4371, 0.8668], ["O", 0.3461, 0.7505, 0.5301], ["O", 0.8496, 0.6221, 0.9158], ["Ca", 0.065, 0.784, 0.8024], ["O", 0.3603, 0.1405, 0.5302], ["O", 0.6057, 0.4314, 0.652], ["Ca", 0.3662, 0.8204, 0.6012], ["O", 0.6101, 0.2741, 0.5853], ["O", 0.2567, 0.6014, 0.5818], ["Ca", 0.0406, 0.5518, 0.7637], ["Ca", 0.0313, 0.2964, 0.5438], ["O", 0.0065, 0.4779, 0.5309], ["O", 0.2447, 0.9058, 0.5796], ["Ca", 0.9015, 0.6914, 0.702], ["Ca", 0.6206, 0.8019, 0.9468], ["O", 0.8073, 0.8829, 0.9207], ["Ca", 0.3405, 0.454, 0.5917], ["O", 0.4832, 0.4518, 0.9682], ["O", 0.7947, 0.1787, 0.5313], ["O", 0.1438, 0.8472, 0.5315], ["Ca", 0.9923, 0.9541, 0.6401], ["O", 0.1559, 0.2301, 0.7387], ["Ca", 0.4786, 0.9011, 0.6538], ["O", 0.6418, 0.9651, 0.7959], ["O", 0.1473, 0.3301, 0.9658], ["O", 0.2281, 0.3353, 0.5291], ["Ca", 0.71, 0.8254, 0.6054], ["Ca", 0.5662, 0.117, 0.7006], ["Ca", 0.9962, 0.8314, 0.7532], ["Ca", 0.5983, 0.8113, 0.7093], ["O", 0.9362, 0.9475, 0.5785], ["O", 0.2543, 0.2294, 0.5787], ["O", 0.5148, 0.1148, 0.7436], ["Ca", 0.1658, 0.9918, 0.6818], ["Ca", 0.0362, 0.158, 0.5995], ["O", 0.7225, 0.474, 0.5255], ["Ca", 0.001, 0.7962, 0.5897], ["O", 0.3166, 0.4741, 0.6818]]}, "definitions": "The barrier for holes is the channel's valence edge less the insulator's, and that for electrons is the insulator's conduction edge less the channel's. By our own rule, the glass's valence edge passes over one filled level for every 20 anions, which in oxides usually puts it 0.2 to 0.7 eV under the highest, and with nitrogen can put it further. Its conduction edge passes over up to as many empty levels that are spread over fewer than ten atoms.", "notes_on_the_results": {"caveats": ["Half or more of this design's stacks partly crystallised, so its mean barriers aren't those of a wholly amorphous insulator."]}, "run_times": ["r²SCAN and HSE06 on the channel's crystal (4 atoms): 11 s on 16 vCPUs (Intel Xeon).", "melt, quench and vibrations of the glass with PET-MAD, 6 runs (112 atoms): 1,870 to 2,284 s each on 4 vCPUs (AMD EPYC).", "r²SCAN relaxation of the glass in the DFT code, 6 runs (112 atoms): 133 to 741 s each on 16 vCPUs (AMD EPYC).", "levels of the glass in the DFT code, once with HSE06 and twice with dielectric-dependent PBE0, 6 runs (112 atoms): 326 to 710 s each on 16 vCPUs (AMD EPYC, Intel Xeon).", "melt and quench of the insulator on the channel with PET-MAD, 10 runs (295 atoms): 620 to 1,533 s each on 16 vCPUs (AMD EPYC, Intel Xeon).", "r²SCAN relaxation of the stack in the DFT code, 10 runs (385 atoms): 475 to 1,328 s each on 16 vCPUs (AMD EPYC, Intel Xeon)."]}